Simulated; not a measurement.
{"formula": "MnP3O9", "space_group": "P-1", "property": "magnetic ground state among collinear orders", "method": {"name": "r²SCAN+U (U = 1.7 eV on Mn)", "program": "dft", "known_error": "On oxides and halides with a U in our tests, it told rightly whether a magnet has a net moment or is an antiferromagnet in 158 of 184, missed measured ordered moments by 0.3 μB on average, and gave an order to 10 of 11 that really have none. Its competing phases and elements may have used any of our builds. Put on one zero, their energies agreed within 0.13 meV per atom in nine of ten, but about one magnetic run in fifty ended in another state."}, "notes": ["The moments are spins alone, and a site's is that within a sphere whose radius is about 0.4 of its atom's shortest bond.", "A label such as O3 counts that element's sites, in the structure's order.", "In our tests on oxides, the gap in r²SCAN with a U missed measured ones by 0.5 eV on average, and was about as often too wide as too narrow."], "caution": "Some of these results are doubtful; see the notes after them.", "values": {"magnetic_order": "antiferromagnetic", "kind_of_order_is_decided_in_this_method": true, "net_moment_μB_per_formula_unit": 0.0, "site_moments_μB": {"Mn": [3.32, -3.32], "O3": [0.04, -0.04]}, "list_of_orders": [{"order": "spins opposed in all of the Mn–Mn pairs at 3.72 Å, all at 5.25 Å, all at 5.29 Å and none at 5.97 Å", "energy_meV_per_magnetic_atom": -3.7}, {"order": "the ground state's order (spins opposed in all of the Mn–Mn pairs at 3.72 Å, all at 5.25 Å, all at 5.29 Å and all at 5.97 Å)", "energy_meV_per_magnetic_atom": -3.7}, {"order": "spins opposed in all of the Mn–Mn pairs at 3.72 Å, none at 5.25 Å, all at 5.29 Å and none at 5.97 Å", "energy_meV_per_magnetic_atom": -2.9}, {"order": "spins opposed in all of the Mn–Mn pairs at 3.72 Å, none at 5.25 Å, all at 5.29 Å and all at 5.97 Å", "energy_meV_per_magnetic_atom": -2.9}, {"order": "parallel spins", "energy_meV_per_magnetic_atom": 0}]}, "structure": {"cell": {"a": 6.699, "b": 6.995, "c": 7.173, "alpha": 95.05, "beta": 102.7, "gamma": 92.82}, "sites": [["Mn", "2i", 0.1028, 0.1694, 0.352], ["P", "2i", 0.0963, 0.6649, 0.3007], ["P", "2i", 0.2159, 0.1351, 0.9487], ["P", "2i", 0.4613, 0.3088, 0.7137], ["O", "2i", 0.0629, 0.2993, 0.8936], ["O", "2i", 0.0594, 0.8128, 0.4552], ["O", "2i", 0.0834, 0.4589, 0.3245], ["O", "2i", 0.1341, 0.9456, 0.8357], ["O", "2i", 0.2612, 0.1336, 0.1627], ["O", "2i", 0.35, 0.1754, 0.5394], ["O", "2i", 0.303, 0.7386, 0.254], ["O", "2i", 0.4209, 0.2047, 0.8978], ["O", "2i", 0.4261, 0.5126, 0.7278]], "relaxed_in": "r²SCAN+U (U = 1.7 eV on Mn)", "starting_structure": "a calculated one from the Materials Project"}, "ground_state": {"method": "r²SCAN+U", "program": "dft", "energy_above_hull_meV_per_atom": 53}, "notes_on_the_results": {"notes": ["By their coarse meshes of k-points, the list's energies can be several meV off.", "The crystal's relaxation moved far from the starting structure.", "The crystal lies 53 meV per atom above another structure of this formula, one from the Materials Project in space group Pccn.", "Spins are opposed in all of the Mn–Mn pairs at 3.72 Å and in all at 5.25 Å. The spins form alternating (1 0 −1) layers, 2.7 Å apart.", "This is the lowest state found from 16 collinear starts. The list's distances and energies, per Mn, are from rougher runs with fewer k-points, on the structure relaxed from parallel spins. With the full k-points, and relaxed only where that promised a gain, this state lies 3.7 meV per Mn below parallel spins. Relaxing this order promised next to no gain, so its structure is the one to which the parallel start relaxed. The list leaves out further states, from −2.8 up.", "The electrons with a U may settle in several states, and this is the lowest that a search found in this cell."]}}